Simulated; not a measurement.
{"formula": "CsCeS2", "space_group": "R-3m", "property": "band gap and magnetic moments under pressure", "method": {"name": "r²SCAN+rVV10, from cells of slightly less and more volume with the shape and atoms relaxed, at 0 K", "program": "dft", "known_error": "In our tests of r²SCAN on nine mostly stiff crystals without moments, the gap's dE/d ln V was on average 1.0 eV from the measured one and its dE/dP 7 meV per GPa, though a soft crystal's error per GPa can be many times that, and those tests say nothing of a magnet's slopes."}, "notes": ["The remaining notes are on the crystal's structure and ground state.", "r²SCAN leaves the 4f electron of trivalent Ce at the Fermi level, which can make an insulator a metal. A partly filled 4f shell has several states in r²SCAN, and a calculation can end in one that is up to 0.1 eV per atom above the lowest.", "Beside the open 4f shell of trivalent Ce, Eu or Yb, the gap in r²SCAN+rVV10 usually opens at the 4f levels, and was 4 to 8 times too narrow in our tests on five oxides.", "r²SCAN+rVV10 can choose the wrong magnetic order, or give one to a crystal that really has none."], "caution": "The crystal's structure or ground state is in some doubt; see the notes after the results.", "structure": {"cell": {"a": 4.258, "c": 24.072}, "sites": [["Cs", "3a", 0, 0, 0], ["Ce", "3b", 0, 0, 0.5], ["S", "6c", 0, 0, 0.2292]], "relaxed_in": "r²SCAN+rVV10", "starting_structure": "a calculated one from the Materials Project"}, "values": {"gap_slope_with_pressure_meV_per_GPa": -107, "gap_slope_with_log_volume_eV": 4.48, "least_direct_gap_slope_with_log_volume_eV": 4.43, "log_moment_slope_with_log_volume": 0.09, "hydrostatic_bulk_modulus_GPa": 41.9}, "ground_state": {"method": "r²SCAN+rVV10", "program": "dft", "energy_above_hull_meV_per_atom": 0, "band_gap_eV": 0.65, "magnetic_order": "ferromagnetic", "kind_of_order_is_decided_in_this_method": false}, "notes_on_the_results": {"notes": ["With 2% less and more volume (steps of 0.02 in ln V), and the shape and atoms relaxed, in the same magnetic order, the pressure changes by +0.87 and −0.80 GPa, which is a bulk modulus of 41.9 GPa. Each 1% of volume changes a by 0.34% and c by 0.33%.", "The r²SCAN+rVV10 gap changes by −90 meV when squeezed and by +89 meV when stretched, so dE/d ln V is 4.48 eV and dE/dP is −107.1 meV per GPa.", "The least direct gap changes by −89 meV when squeezed and by +88 meV when stretched, so its dE/d ln V is 4.43 eV and its dE/dP is −105.8 meV per GPa.", "The integral of the spin density's size, which is 0.28 μB per atom, changes by −0.19% when squeezed and by +0.19% when stretched, so d ln m/d ln V is 0.09. The net moment doesn't change.", "The remaining notes are on the crystal's structure and ground state.", "The magnetic order is undecided, since the lowest states are too close to rank with confidence.", "The gap depends on the order: in r²SCAN+rVV10 and on the same k-points, another state, with opposed spins and no net moment, has a gap that is 0.05 eV wider."]}, "run_times": {"this_property": ["r²SCAN+rVV10 relaxation in a fixed cell, 5 runs (4 atoms, 392 k-points, spin-polarised): from 19 s (1 step) to 48 s (3 steps) on 16 vCPUs (AMD EPYC), summing to 2.6 min.", "r²SCAN+rVV10 single point with band energies, 3 runs (4 atoms, 392 k-points, bands at 41 k-points, spin-polarised): 32 to 41 s each on 4 vCPUs (AMD EPYC), summing to 1.9 min.", "Together these used 50 vCPU-minutes."]}}